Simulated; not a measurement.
{"defect": "interstitial H", "place": "5.2 Å into the β-Ga₂O₃ from interface 1, β-Ga₂O₃(-201) under amorphous SiO₂", "stack": "amorphous SiO₂ on β-Ga₂O₃(-201)", "series": ["interstitial H in a stack of amorphous SiO₂ on β-Ga₂O₃(-201), by its depth at interface 1, β-Ga₂O₃(-201) under amorphous SiO₂"], "model": "The clean cell has 249 atoms and is 10.6 × 10.6 Å in the plane. It repeats 14 Å of β-Ga₂O₃ and 13 Å of amorphous SiO₂, with no vacuum. The periodic stack has 14 Å of β-Ga₂O₃(-201), at its own lattice, and 13 Å of amorphous SiO₂, with two abrupt interfaces and no hydrogen. The glass was melted and quenched between the crystal's faces, with springs to keep the crystal whole, on the learned potential NEP89, and then annealed on the learned potential PET-MAD, while a restraint kept the layers from polarising along the normal. This one was chosen from 8 that r²SCAN relaxed, by their energies, gaps, built-in fields and odd coordinations. r²SCAN aged it by keeping whichever of 210 local disturbances lowered it, and relaxed its atoms and its period. In r²SCAN its highest filled orbital is a tail state, mostly on one O atom. It is one model of many possible local structures. In HSE06 the clean stack has filled states on O up to 0.4 eV over the crystal's valence edge, which can take a hole from a defect.", "method": "Plane-wave PAW DFT in our DFT code, with waves that fade out about a cutoff of 510 eV and end at 561, the one k-point (¼, ¼, ¼) and 0.01 eV of Gaussian smearing. The meta-GGA r²SCAN and the screened hybrid HSE06 each relaxed all the atoms, at a fixed lattice. The learned potential PET-MAD, which knows no charge, relaxed 112 starts near this site and proposed 32 forms. Rough neutral single points, and then the relaxed states' orbitals, suggested which charges could be stable with the Fermi level between about -0.2 and 4.5 eV on HSE06's scale below. No charge past ±4 was tried, nor past ±2 in a cell that differs from the clean one only by an O atom or an added H. r²SCAN relaxed the likeliest forms, and some that were built by rule, with the charge +1, 0 or −1. In each charge that it held, it also relaxed any new form among the lowest two that another learned potential found from those forms and 32 or more distortions. That search had two rounds, whose starts and forms are counted together, repeats included. The second had more and other distortions, and handed up to twice as many forms to r²SCAN. HSE06 relaxed the lowest of them and further starts, with the charge +1, 0 or −1. Each charge's lowest state was then solved again, in every functional, with a free spin and a search for lower electronic states. A charge counts only if it stays at the defect. Its periodic images are removed by this study's own solution of Komsa and Pasquarello's model, with a Gaussian charge and a fitted dipole between layers of calculated permittivity, lined up at the far atoms. As a check, HSE06 relaxed each state again in a cell of twice the area, without that search. A layer's band edges are calculated apart, in the same functional on a k-mesh, and lined up by the potential at its inner atoms. They are the bulk material's, and lack a thin layer's confinement, though a monolayer's are those of the lone sheet. A crystal's have r²SCAN's shift from spin–orbit coupling, which nothing else has, and a glass's lie in the tails of its bands. No energy has vibrations or temperature.", "known_errors": "Against 10 measured levels of dangling bonds at Si and SiC under SiO₂, HSE06 was 0.58 eV off on average (28% of the gap). That failed our check, as it did no better between like cases than predicting no change. On Si its +1/0 levels were on average 0.31 eV too low (28%), and its 0/−1 levels 0.13 eV too high (12%). On SiC those of a C adatom over a second-layer C, which may not be the measured centre, were 2.01 eV too high (62%). Against 46 measured levels of main-group defects in bulk crystals, placed in the middle of such stacks' channels, HSE06 gave a value for 43, and was 0.13 eV off on average (7% of the gap). That missed our marks, but beat predicting no change between like cases. Against 24 measured levels of transition metals placed likewise, HSE06 was 0.18 eV off on average (13% of the gap). That passed our check. Against 9 measured levels in insulators, which are less surely assigned, HSE06 gave a value for 7, and was 0.54 eV off on average (8% of the insulator's calculated gap), mostly too low. That missed our marks, but beat predicting no change between like cases. Against 36 measured valence offsets at insulators, HSE06 was 0.73 eV off on average (36% of their size), mostly too low. That missed our marks, but beat predicting no change between like cases. HSE06's isotropic hyperfine couplings were a median of 22% from 9 measured ones. That missed our marks, but beat predicting no change between like cases. This stack's HSE06 barrier for holes from β-Ga₂O₃ into amorphous SiO₂, as a mean over its interfaces, is 0.39 eV (39%) under the median of 3 laboratories' measurements, which span 0.8 eV. A 4×4 k-mesh moved r²SCAN's formation energies of seven defects by up to 0.03 eV (about 1%) in a stack on Si that is 12 Å wide, and a Si vacancy's by 0.18 eV (about 5%) in one of 11 Å. The search for forms had one round unless the method says two, and it can miss a lower one, above all in a glass. After one round, a harder search put some charge over 0.1 eV lower in r²SCAN in 18 of 70 random defects, by 0.55 eV on average (19% of those formation energies) and up to 1.3. After two, a third round did so in 8 of 50 others, by 0.47 eV on average (23% of those formation energies) and up to 1.0. A state with fewer than two unpaired electrons had our DFT code's light search for lower electronic states, and its standard one lowered none of 180 such states. In 139 defects, VASP's r²SCAN levels on the same structures differed by 0.02 eV on average (0.8% of the first layer's HSE06 gap).", "notes": ["In HSE06's charge 0 the H is no atom or hydride, but still a proton on an anion, and each electron beyond charge +1 lies on the stack's own atoms beside it.", "A cell of twice the area moves HSE06's energy of charge −1 by +0.26 eV, so the values aren't converged to better than that.", "In charge +1 it lies 4.2 Å into the β-Ga₂O₃ from interface 1, β-Ga₂O₃(-201) under amorphous SiO₂.", "At a level outside the gap of β-Ga₂O₃, one of the two charges would in time give its carrier to those bands. It stays at the defect here, since this thin cell's gap is wider or its own atoms hold it."], "conventions": "Edges, levels and orbitals count from each functional's own valence edge of β-Ga₂O₃, where that layer comes nearest to the defect. A formation energy has the Fermi level there, and exchanges atoms with H₂ molecules. Atoms keep their numbers in the clean stack. The near atoms' places count from the defect's centre, with z across the layers. Each is at its periodic image nearest that, so a bond may cross the cell's edge. An IAO charge is an atom's charge in our DFT code's intrinsic atomic orbitals. A distortion includes any shift of whole layers against each other, which so small a cell can exaggerate.", "band_edges_eV": {"HSE06": {"β-Ga₂O₃": {"valence": 0.0, "conduction": 4.19}, "amorphous SiO₂": {"valence": -0.82, "conduction": 6.65}}, "HISS": {"β-Ga₂O₃": {"valence": 0.0, "conduction": 5.35}, "amorphous SiO₂": {"valence": -0.86, "conduction": 7.68}}, "TASK": {"β-Ga₂O₃": {"valence": 0.0, "conduction": 4.22}, "amorphous SiO₂": {"valence": -0.92, "conduction": 7.58}}, "r²SCAN": {"β-Ga₂O₃": {"valence": 0.0, "conduction": 3.02}, "amorphous SiO₂": {"valence": -0.83, "conduction": 5.53}}, "G₀W₀ from HSE06, in the bulk crystal, on HSE06's scale, with no like correction to the defect's levels": {"known_error": "G₀W₀'s edges aren't shown to be better than the hybrids'. It has no vertex terms or vibrations, its gap of Si is 1.41 eV, or 26% over the 1.12 measured at room temperature, and a start from r²SCAN made seven crystals' gaps 6 to 15% narrower.", "β-Ga₂O₃": {"valence": -1.09, "conduction": 4.38}}}, "lowest held charges as the Fermi level rises through the gap of β-Ga₂O₃": {"HSE06": ["+1", "−1"], "HISS": ["+1", "−1"], "TASK": ["+1", "−1"], "r²SCAN": ["+1", "−1"]}, "charge_transition_levels": [{"charges": "+1/0", "eV": {"HSE06": 4.96, "HISS": 5.89, "TASK": 4.48, "r²SCAN": 3.95}, "against β-Ga₂O₃": {"over the conduction edge": ["HSE06", "HISS", "TASK", "r²SCAN"]}, "in_HSE06": {"both_charges_can_be_the_lowest": false, "mass_weighted_distortion_angstrom_root_u": 7.3, "note": "The two charges differ in their bonds, so the distortion and any relaxation energy include that rebonding, which may have a barrier.", "from the edges of β-Ga₂O₃, eV": {"over_valence": 4.96, "under_conduction": -0.76}, "from the edges of amorphous SiO₂, eV": {"over_valence": 5.78, "under_conduction": 1.69}, "at the fixed atoms of charge 0": {"vertical_level_eV": 3.1, "relaxation_energy_eV": 1.86}, "eV in a cell of twice the area": 4.94}}, {"charges": "+1/−1", "eV": {"HSE06": 3.91, "HISS": 4.6, "TASK": 3.27, "r²SCAN": 3.01}, "against β-Ga₂O₃": {"in the gap": ["HSE06", "HISS", "TASK", "r²SCAN"]}, "in_HSE06": {"both_charges_can_be_the_lowest": true, "mass_weighted_distortion_angstrom_root_u": 13.5, "note": "The two charges differ in their bonds, so the distortion and any relaxation energy include that rebonding, which may have a barrier.", "from the edges of β-Ga₂O₃, eV": {"over_valence": 3.91, "under_conduction": 0.28}, "from the edges of amorphous SiO₂, eV": {"over_valence": 4.73, "under_conduction": 2.74}, "eV in a cell of twice the area": 4.03}}, {"charges": "0/−1", "eV": {"HSE06": 2.86, "HISS": 3.32, "TASK": 2.05, "r²SCAN": 2.08}, "against β-Ga₂O₃": {"in the gap": ["HSE06", "HISS", "TASK", "r²SCAN"]}, "in_HSE06": {"both_charges_can_be_the_lowest": false, "mass_weighted_distortion_angstrom_root_u": 11.1, "note": "The two charges differ in their bonds, so the distortion and any relaxation energy include that rebonding, which may have a barrier.", "from the edges of β-Ga₂O₃, eV": {"over_valence": 2.86, "under_conduction": 1.33}, "from the edges of amorphous SiO₂, eV": {"over_valence": 3.69, "under_conduction": 3.79}, "at the fixed atoms of charge −1": {"vertical_level_eV": 0.61, "relaxation_energy_eV": 2.26}, "eV in a cell of twice the area": 3.12}}], "U = E(q+1) + E(q−1) − 2E(q), in eV, by q": {"0": {"HSE06": -2.09, "HISS": -2.57, "TASK": -2.43, "r²SCAN": -1.87}}, "charge_states": [{"charge": "+1", "formation_energy_eV": {"HSE06": -3.19, "HISS": -3.91, "r²SCAN": -2.26}, "in_HSE06": {"net_spin_moment_mu_B": 0, "atoms": [{"atom": "H250", "bonds_angstrom": {"O103": 0.964}, "iao_charge": 0.38}, {"atom": "Ga48", "bonds_angstrom": {"O121": 1.864, "O145": 1.896, "O125": 1.9, "O110": 2.02, "O112": 2.144}, "iao_charge": 1.15, "iao_charge_in_the_clean_stack": 1.14}, {"atom": "O103", "bonds_angstrom": {"H250": 0.964, "Ga42": 1.887, "Ga47": 2.157}, "bond_angles_degrees": [102.0, 113.7, 131.6], "iao_charge": -0.68, "iao_charge_in_the_clean_stack": -0.78}], "new_bonds_angstrom": {"O103–H250": 0.96}, "broken_bonds_angstrom": {"Ga48–O103": 2.37}, "largest_move_of_a_host_atom_angstrom": {"within 5 Å": 0.23, "beyond": 0.06}, "included_correction_for_periodic_images_eV": 0.05, "near_atoms_angstrom": {"O75": [-0.26, 0.52, -0.78], "Ga37": [-1.42, 1.72, -0.04], "Ga32": [-0.91, -0.97, -1.87], "Ga41": [0.15, -2.09, 0.98], "O70": [0.27, -2.21, -0.86], "Ga31": [1.3, 1.12, -1.85], "O108": [1.17, 1.14, 1.97], "Ga45": [2.34, -0.01, 1.07], "O64": [2.47, -0.12, -0.8], "O102": [-0.89, -1.15, 2.32], "O94": [1.8, -1.66, 1.64], "O113": [-1.54, 1.74, 1.84], "O79": [-2.45, -1.55, -0.77], "O61": [0.88, -0.62, -2.88], "Ga46": [-0.4, 0.69, 3.01], "O73": [1.93, 2.64, -0.82], "Ga47": [-2.75, -1.48, 3.14], "O103": [-3.1, -3.1, 1.76], "H250": [-3.68, -2.87, 1.03], "Ga42": [-1.93, -4.34, 0.95], "O112": [4.55, -2.32, 1.84], "O125": [-4.43, -1.9, 3.79], "O121": [3.93, -4.04, 3.79], "Ga48": [-4.95, -3.61, 3.16], "O145": [-3.82, -4.66, 4.26], "O110": [-5.31, -5.09, 1.82]}}, "change of HSE06's formation energy in a cell of twice the area, eV": 0.01, "higher_forms_without_the_electronic_search": {"r²SCAN": [{"eV_higher": 0.29, "net_spin_moment_mu_B": 0, "new_bonds_angstrom": {"O79–H250": 0.99}}, {"eV_higher": 0.39, "net_spin_moment_mu_B": 0, "new_bonds_angstrom": {"O75–H250": 0.98}}, {"eV_higher": 0.74, "net_spin_moment_mu_B": 0, "new_bonds_angstrom": {"Ga41–O87": 2.27, "Ga41–O120": 2.07, "O102–H250": 0.97}, "broken_bonds_angstrom": {"Ga41–O102": 3.31, "Ga49–O120": 2.42}}]}}, {"charge": "0", "formation_energy_eV": {"HSE06": 1.76, "HISS": 1.98, "r²SCAN": 1.68}, "in_HSE06": {"net_spin_moment_mu_B": 1, "atoms": [{"atom": "H250", "bonds_angstrom": {"O75": 1.002}, "iao_charge": 0.32}, {"atom": "Ga41", "bonds_angstrom": {"O97": 1.845, "O94": 1.869, "O70": 1.968, "O102": 2.041}, "bond_angles_degrees": [93.5, 97.8, 98.5, 106.1, 108.0, 146.8], "iao_charge": 0.87, "iao_charge_in_the_clean_stack": 1.14}], "new_bonds_angstrom": {"O75–H250": 1.0}, "largest_move_of_a_host_atom_angstrom": {"within 5 Å": 0.2, "beyond": 0.11}, "hirshfeld_spins": {"Ga41": 0.28, "H250": 0.09, "O75": 0.08, "O70": 0.07}, "hyperfine_couplings_MHz": [{"atom": "Ga41", "isotope": "Ga-69", "isotropic": 2382.2, "principal_values": [2328.6, 2330.9, 2487.2]}, {"atom": "O102", "isotope": "O-17", "isotropic": -131.6, "principal_values": [-150.0, -122.5, -122.3]}, {"atom": "O70", "isotope": "O-17", "isotropic": -127.5, "principal_values": [-148.2, -117.4, -117.0]}, {"atom": "O75", "isotope": "O-17", "isotropic": -123.8, "principal_values": [-144.9, -113.4, -113.1]}], "localised_orbitals": [{"eV": 3.6, "spin": "up", "filling": 1.0, "share_on_the_near_atoms": 0.78, "largest_shares": {"Ga41": 0.2, "H250": 0.2, "O102": 0.08, "O70": 0.08}}], "included_correction_for_periodic_images_eV": -0.01, "near_atoms_angstrom": {"H250": [0.0, 0.0, 0.0], "O75": [-0.33, 0.55, -0.77], "Ga41": [0.12, -2.02, 0.99], "Ga37": [-1.56, 1.79, 0.03], "Ga32": [-0.94, -1.11, -1.98], "O70": [0.29, -2.29, -0.96], "O64": [2.43, -0.15, -0.78], "O108": [1.12, 1.09, 2.03], "Ga45": [2.3, -0.09, 1.13], "Ga31": [1.36, 1.09, -1.92], "O102": [-0.96, -1.18, 2.51], "O113": [-1.57, 1.74, 1.88], "O79": [-2.46, -1.59, -0.83], "O94": [1.83, -1.76, 1.68], "O61": [0.85, -0.63, -2.88], "Ga46": [-0.47, 0.66, 3.13], "O73": [1.89, 2.61, -0.85], "O97": [-0.37, -3.74, 1.44]}}, "change of HSE06's formation energy in a cell of twice the area, eV": 0.0, "higher_forms_without_the_electronic_search": {"r²SCAN": [{"eV_higher": 0.07, "net_spin_moment_mu_B": 1, "new_bonds_angstrom": {"Ga59–O104": 2.14, "O75–H250": 1.01}, "broken_bonds_angstrom": {"Ga59–O220": 3.56}}]}}, {"charge": "−1", "formation_energy_eV": {"HSE06": 4.62, "HISS": 5.29, "r²SCAN": 3.76}, "in_HSE06": {"net_spin_moment_mu_B": 0, "atoms": [{"atom": "H250", "bonds_angstrom": {"Ga41": 1.532}, "iao_charge": -0.15}, {"atom": "Ga59", "bonds_angstrom": {"O149": 1.78, "O137": 1.803, "O141": 1.806, "O104": 2.076}, "bond_angles_degrees": [84.2, 85.8, 113.9, 115.1, 123.8, 126.7], "iao_charge": 1.15, "iao_charge_in_the_clean_stack": 1.16}, {"atom": "O220", "bonds_angstrom": {"Si174": 1.602, "Si182": 1.609}, "bond_angles_degrees": [141.7], "iao_charge": -0.92, "iao_charge_in_the_clean_stack": -0.84}], "new_bonds_angstrom": {"Ga41–H250": 1.53, "Ga59–O104": 2.08}, "broken_bonds_angstrom": {"Ga59–O220": 3.73}, "largest_move_of_a_host_atom_angstrom": {"within 5 Å": 0.5, "beyond": 0.89}, "localised_orbitals": [{"eV": 1.16, "spin": "both", "filling": 1.0, "share_on_the_near_atoms": 0.86, "largest_shares": {"H250": 0.34, "O102": 0.16, "O75": 0.12, "O70": 0.07}}], "included_correction_for_periodic_images_eV": -0.08, "near_atoms_angstrom": {"O75": [-0.33, 0.61, -1.01], "H250": [-0.77, -0.73, 0.62], "Ga37": [-1.45, 1.66, -0.01], "Ga41": [0.01, -2.01, 0.95], "Ga32": [-0.92, -1.02, -1.89], "Ga45": [2.21, -0.06, 1.08], "O108": [1.01, 1.05, 1.99], "Ga31": [1.29, 1.09, -1.9], "O70": [0.3, -2.32, -0.99], "O64": [2.42, -0.15, -0.81], "O94": [1.73, -1.74, 1.62], "O113": [-1.61, 1.71, 1.87], "O79": [-2.51, -1.59, -0.9], "O61": [0.88, -0.65, -2.94], "O102": [-1.02, -1.24, 2.79], "Ga46": [-0.52, 0.59, 3.17], "O73": [1.9, 2.62, -0.84], "O104": [3.43, 3.1, 2.04], "O141": [2.57, 1.72, 4.08], "Ga59": [4.26, 2.28, 3.76], "O137": [-5.1, 0.96, 3.75], "O149": [4.91, 3.91, 4.06], "Si182": [2.95, 2.11, 7.11], "O220": [4.51, 1.91, 7.46], "Si174": [-4.97, 0.78, 7.72]}}, "change of HSE06's formation energy in a cell of twice the area, eV": 0.26, "higher_forms_without_the_electronic_search": {"r²SCAN": [{"eV_higher": 0.21, "net_spin_moment_mu_B": 0, "new_bonds_angstrom": {"Ga41–H250": 1.53}}, {"eV_higher": 0.64, "net_spin_moment_mu_B": 0, "new_bonds_angstrom": {"Ga37–H250": 1.74, "Ga38–H250": 1.72}}, {"eV_higher": 0.94, "net_spin_moment_mu_B": 0, "new_bonds_angstrom": {"Ga36–H250": 1.73, "Ga37–H250": 1.64}}, {"eV_higher": 1.58, "net_spin_moment_mu_B": 0, "new_bonds_angstrom": {"Ga46–H250": 1.59, "Ga53–H250": 1.73}, "broken_bonds_angstrom": {"Ga46–O124": 3.12, "Ga53–O124": 2.74, "Ga59–O220": 2.89}}]}}], "agreement_of_the_functionals": {"formation_energies_of_one_sign": "3 of 3"}, "run_times": ["r²SCAN relaxation in our DFT code (249 atoms): 51 s on 16 vCPUs (AMD EPYC).", "search of the defect's forms with the learned potential PET-MAD, 2 runs (250 atoms): 354 to 493 s each on 16 vCPUs (Intel Xeon).", "r²SCAN single point with a search for lower states in our DFT code (249 atoms): 101 s on 16 vCPUs (AMD EPYC).", "r²SCAN rough single points on the proposed forms in our DFT code, 7 runs (250 atoms): 149 to 243 s each on 16 vCPUs (AMD EPYC 9755, Intel Xeon 6975P-C, Intel Xeon Platinum 8124M).", "r²SCAN relaxation in our DFT code, 28 runs (249 to 250 atoms): 10 to 22 s each on one H100.", "relaxations with a learned potential, and not DFT, 6 runs (250 atoms): 11 to 18 s each on one shared H100.", "r²SCAN single point with a search for lower states in our DFT code, 4 runs (250 atoms): 12 to 15 s each on one H100.", "HSE06 relaxation in our DFT code (249 atoms): 293 s on 16 vCPUs (AMD EPYC).", "HSE06 single point with a search for lower states in our DFT code (249 atoms): 37 s on one H200.", "HSE06 relaxation in our DFT code, 6 runs (250 to 499 atoms): 15 to 57 s each on one H100.", "HSE06 single point with a search for lower states in our DFT code, 5 runs (250 atoms): 36 to 58 s each on one H100.", "HISS single point with a search for lower states in our DFT code, 4 runs (249 to 250 atoms): 52 to 101 s each on one H100.", "TASK single point with a search for lower states in our DFT code, 3 runs (250 atoms): 12 to 20 s each on one H100.", "TASK single point with a search for lower states in our DFT code (249 atoms): 143 s on 16 vCPUs (AMD EPYC).", "HSE06 relaxation in our DFT code (498 atoms): 26 s on one H200."]}